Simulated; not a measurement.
{"formula": "Lu6Ge4O17", "space_group": "P2/c", "property": "large polarons", "method": {"name": "r²SCAN, by Fröhlich's model and Feynman's solution of it, from the band masses, the Born charges and the vibrations at Γ", "program": "dft", "known_error": "In our tests on six simple semiconductors and halides, the electrons' coupling lay within 20% of the value that follows from measurements in five (listed by Devreese, arXiv:cond-mat/0004497) and was half of it in CuCl (whose measured phonon we took from memory), and holes, edges of d or f bands and compounds of Pb, Bi or Po weren't tested."}, "notes": ["r²SCAN puts lutetium's filled 4f level too high, which may make the holes too heavy. In our tests on 66 wide-gap oxides of Lu, their conductivity mass in r²SCAN was typically 1.5 times that on HSE06's bands, and in 20 it was over twice that.", "Masses are in electron masses, at the polar phonons' energy from each band edge, and α is the Fröhlich coupling. The model leaves out short-range forces, which can trap a carrier whatever its α.", "The remaining notes are on the crystal's structure and ground state.", "The gap in r²SCAN is typically 20 to 30% too narrow, by our tests."], "values": {"electron_frohlich_coupling": 1.94, "electron_polaron_binding_meV": 122, "electron_polaron_mass_m_e": 0.62, "hole_frohlich_coupling": 6.85, "hole_polaron_binding_meV": null, "hole_polaron_mass_m_e": null, "mean_longitudinal_polar_phonon_meV": 61}, "structure": {"cell": {"a": 10.89, "b": 6.868, "c": 10.528, "beta": 111.58}, "sites": [["Lu", "4g", 0.073, 0.1617, 0.4266], ["Lu", "4g", 0.3304, 0.4053, 0.6946], ["Lu", "4g", 0.4515, 0.2533, 0.0256], ["Ge", "4g", 0.117, 0.3613, 0.8967], ["Ge", "4g", 0.2764, 0.0761, 0.229], ["O", "2e", 0, 0.5296, 0.25], ["O", "4g", 0.0549, 0.1558, 0.9488], ["O", "4g", 0.1286, 0.1426, 0.2482], ["O", "4g", 0.1461, 0.4477, 0.5128], ["O", "4g", 0.2573, 0.1122, 0.6119], ["O", "4g", 0.2597, 0.3239, 0.8623], ["O", "4g", 0.344, 0.2764, 0.1722], ["O", "4g", 0.4005, 0.0222, 0.3872], ["O", "4g", 0.4855, 0.4229, 0.6126]], "relaxed_in": "r²SCAN", "starting_structure": "a measured one from the Crystallography Open Database"}, "ground_state": {"method": "r²SCAN", "program": "dft", "energy_above_hull_meV_per_atom": 14, "magnetic_order": "none"}, "notes_on_the_results": {"notes": ["ε∞ is 3.44 and ε₀ is 10.4, and 1/ε∞ − 1/ε₀, as a mean over directions, is 0.194. The longitudinal polar modes that screen most lie between 29 and 104 meV. One mean stands for them only roughly.", "Electrons, at Γ: the conductivity mass is 0.43, and α uses ⟨√m⟩² = 0.42. Summed over the polar modes, α is 1.94, and with a mean phonon of 61 meV the length √(ħ/2mω) is 12.1 Å. The polaron is bound by 122 meV, and its mass is 0.62.", "Holes, at Γ: the conductivity mass is 3.2, and α uses ⟨√m⟩² = 5.3. Summed over the polar modes, α is 6.85, and with a mean phonon of 62 meV the length √(ħ/2mω) is 3.4 Å. The polaron is bound by 486 meV, and its mass is 150. With the band's anisotropy, the coupling adds to the polaron's mass, to first order, as α = 11.75 would in a round band. By direction and band, the masses run from about 0.92 to 60 or more, so one mass stands for them only roughly. The polaron's binding and mass count as no value, since so strongly coupled a carrier may well trap itself and hop, which a large polaron's model doesn't describe. Many carriers would lie further from the edge than the band was followed, so the conductivity mass and the polaron's mass are rough.", "Each band within 0.12 eV of an edge is calculated out to 0.4 Å⁻¹ from it, and interpolated smoothly between the calculated directions. The conductivity mass is from the carriers' mean squared speed in those bands, by Boltzmann's weights. Their kT is set to two fifths of the phonons' energy, so that a parabolic band's current would be carried at that energy.", "For the coupling and the range of masses, a band is taken as a parabola in each direction, which understates α and the polaron's mass where it flattens further out. Where it doesn't reach the phonons' energy, the parabola is fitted where it comes nearest to that, and is rough. In the coupling, a split-off band counts by its Boltzmann factor at 300 K, or is left out if it's over 0.04 eV away and flat in some direction. A polaron's mass is the conductivity mass times the factor that Feynman's whole solution gives for the ellipsoid that best fits its band."]}, "run_times": {"this_property": ["r²SCAN DFPT Γ-point phonons, permittivity and Born charges with their ground state (54 atoms, 18 k-points, further k-points of its own for the field's response): 8.8 min on 16 vCPUs (AMD EPYC).", "r²SCAN single point with band energies, 3 runs (54 atoms, 18 k-points): from 21 s (bands at 8 k-points) to 96 s (bands at 105 k-points) on 16 vCPUs (AMD EPYC), summing to 2.3 min.", "r²SCAN single point with band energies, 3 runs (54 atoms, 18 k-points, bands at 8 k-points): 2.1 to 4.3 min each on 4 vCPUs (Intel Xeon), summing to 9.5 min.", "Together these used 3.6 vCPU-hours."]}}